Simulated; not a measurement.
{"material": "amorphous C₅₂Si₃₄H₁₄ at 2.204 g/cm³", "nominal_atomic_percent": {"C": 52.0, "H": 14.0, "Si": 34.0}, "how_its_cells_were_made": "Learned potentials (NEPs) cooled 6 melts of about 114 atoms (starting temperature 3600 to 4000 K) at 8.2 to 31 K/ps, at the stated density. Of several coolings of each, the amorphous one of lowest energy was annealed by the learned potential PET-MAD. The amorphous ones were 6 from the NEP fitted to PBEsol. VASP, in r²SCAN+rVV10 without spin, then relaxed each glass's atoms at 0 K. Springs hindered gas molecules from forming while it was hot. The density is an input. So fast a quench leaves far more dangling bonds than a real film has, and the composition may really crystallise or unmix.", "cell": "Number 1 of 6. One cell's values scatter about the glass's.", "atoms_in_the_cell": {"C": 58, "H": 16, "Si": 38}, "structure": {"method": "A learned potential's quench, last relaxed in r²SCAN+rVV10 by our DFT code.", "cubic_cell_side_angstrom": 11.028, "positions_angstrom": {"C": [[7.31, 1.58, 6.73], [4.89, 5.93, 2.93], [4.82, 3.75, 10.27], [9.62, 4.59, 2.99], [3.2, 8.62, 9.36], [7.11, 4.96, 5.12], [5.13, 6.23, 10.85], [8.8, 5.82, 8.28], [7.7, 7.73, 2.71], [5.16, 3.04, 7.68], [6.82, 3.91, 1.49], [8.73, 9.11, 5.15], [1.95, 5.21, 10.84], [5.69, 1.43, 1.01], [8.57, 10.32, 10.25], [7.98, 0.3, 7.29], [8.49, 4.44, 7.92], [7.11, 9.35, 5.09], [7.59, 8.43, 7.85], [2.02, 0.36, 9.75], [2.16, 6.57, 3.95], [3.54, 8.22, 1.6], [0.63, 9.17, 7.65], [9.99, 3.37, 3.11], [3.67, 7.83, 6.53], [1.45, 6.13, 7.86], [10.34, 7.81, 9.66], [2.28, 5.59, 0.94], [4.5, 1.96, 5.02], [9.44, 4.75, 10.89], [6.95, 9.04, 2.19], [2.16, 3.05, 8.58], [5.02, 2.86, 3.82], [10.15, 2.02, 8.71], [9.63, 6.46, 7.21], [7.39, 1.15, 3.52], [4.98, 7.28, 3.81], [6.39, 6.31, 7.15], [2.1, 3.12, 7.12], [5.66, 9.11, 10.32], [7.55, 2.37, 9.7], [4.17, 5.01, 5.65], [6.76, 7.19, 8.17], [7.98, 3.94, 5.43], [9.85, 1.37, 5.41], [0.32, 8.61, 10.52], [7.82, 7.35, 0.12], [7.61, 6.66, 1.53], [3.5, 0.67, 9.5], [3.91, 5.54, 8.77], [4.66, 5.11, 10.01], [0.89, 3.32, 6.43], [5.21, 10.78, 7.47], [10.32, 9.8, 7.6], [1.12, 5.55, 4.48], [9.09, 4.15, 6.5], [9.97, 5.38, 6.16], [7.11, 6.37, 5.82]], "H": [[8.26, 0.95, 2.88], [10.86, 9.25, 0.24], [10.39, 8.85, 2.79], [0.94, 7.91, 0.07], [9.44, 10.46, 10.9], [3.93, 1.12, 4.61], [2.67, 8.89, 1.64], [1.28, 9.32, 6.79], [10.49, 4.68, 0.16], [1.68, 7.55, 3.95], [5.38, 0.42, 0.77], [1.88, 0.22, 10.85], [4.13, 3.04, 3.18], [0.19, 0.92, 2.9], [3.89, 8.89, 6.46], [0.74, 2.48, 10.85]], "Si": [[9.08, 3.44, 9.52], [8.03, 2.03, 5.09], [10.23, 2.59, 6.85], [7.01, 2.99, 8.03], [9.13, 6.48, 10.1], [5.97, 5.66, 1.44], [8.41, 4.87, 1.48], [5.41, 1.44, 6.65], [10.8, 1.94, 3.9], [0.81, 5.26, 6.35], [9.12, 9.11, 8.88], [3.13, 6.46, 2.34], [5.4, 4.65, 4.26], [3.96, 2.51, 9.11], [3.19, 7.21, 8.11], [4.96, 8.85, 2.72], [4.55, 10.15, 9.08], [6.65, 7.6, 4.44], [0.1, 7.36, 8.06], [10.28, 5.91, 4.27], [6.33, 7.34, 9.95], [2.2, 4.9, 9.04], [6.24, 2.81, 0.01], [1.39, 3.61, 4.51], [3.38, 3.32, 5.7], [6.74, 9.91, 6.96], [8.49, 7.7, 6.41], [1.56, 9.51, 9.33], [8.51, 0.82, 9.1], [9.36, 8.13, 3.6], [9.44, 10.67, 6.24], [4.96, 4.95, 7.32], [6.22, 2.26, 2.5], [3.68, 6.79, 5.12], [0.89, 1.92, 9.47], [7.28, 9.26, 0.27], [4.17, 8.06, 10.88], [6.63, 10.36, 3.56]]}}, "density": {"method": "It's an input.", "g_per_cm3": 2.2}, "pressure": {"method": "The static pressure at that density, in r²SCAN+rVV10 by our DFT code.", "known_error": "It was within 1.5 GPa of VASP's in 19 films. It depends on the quench, and isn't a prediction of a deposited film's stress.", "gpa": -4.8}, "thermal_conductivity": {"method": "Calculated by the harmonic theory of Allen and Feldman, in r²SCAN+rVV10 without spin, by our plane-wave PAW DFT code. That relaxed the cell's atoms again at its volume, to 0.003 eV/Å, and found its force constants by perturbation theory, at 500 eV and the k-point (¼, ¼, ¼). They were interpolated to 4×4×4 wavevectors. The long-ranged forces of the Born charges are left out in this cell, where the filled and empty levels at that k-point, which may be a defect's, lie within 0.5 eV, and the levels there are smeared by 0.05 eV. A mode's diffusivity sums its couplings to the others by the heat flux, and we gave that sum's delta function a Gaussian's standard deviation of 1.8 meV, which is four spacings of the lower half of the modes. The modes have Bose–Einstein statistics, and the structure is frozen at every temperature. Anharmonicity, the long free paths of sound waves, any electrons' heat and a film's interfaces are left out.", "known_error": "It failed its check, and can read far too low. For 17 films of silicon nitride, silicon and carbon at room temperature, it gave a median 0.7 of the measured value, and 0.4 to 1.0 for eight in ten. It told them apart no better than one constant does. Hydrogenated silicon came out at a third of the measured value, and a bulk diamond-like carbon at under a tenth. Three carbon films read 0.8 to 1.5 at room temperature, and 0.4 to 0.9 at 100 K.", "cautions": ["Some of these results are doubtful; see the notes after them."], "at_300_k_w_per_m_k": 0.849, "along_x_y_and_z_at_300_k_w_per_m_k": [0.754, 0.88, 0.911], "by_temperature_w_per_m_k": {"100 K": 0.358, "150 K": 0.552, "200 K": 0.689, "250 K": 0.783, "300 K": 0.849, "400 K": 0.929, "500 K": 0.974, "600 K": 1.0}, "notes_on_the_results": {"cautions": ["In this cell, halving or doubling the Gaussian changes the value at 100 K by 18%."]}}, "run_times": ["r²SCAN+rVV10 relaxation, perturbation theory and Allen–Feldman sums in our DFT code (112 atoms): 518 s on 16 vCPUs (AMD EPYC)."]}